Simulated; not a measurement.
{"material": "amorphous SiO₂/largely crystalline HfO₂ with an oxide layer of 75% La and 25% Dy", "family": "dipole layers between amorphous silica and largely crystalline hafnia", "design": {"dopant": "La", "codopant": "Dy", "share": 25}, "added_cations_1e14_per_cm2": {"Dy": 1.81, "La": 5.44}, "method": "Learned potentials made this structure. NEP89 quenched the two films, and PET-MAD relaxed them, and then, with every mass set to 25 u, melted the middle of the stack at 5000 K, held it at 3200 K for 4.5 ps, cooled it to 1400 K in 9 ps and then to 100 K, and relaxed it. r²SCAN in our DFT code at 500 eV (PAW, Γ point, dipole correction) then relaxed it for up to 12 steps, towards 0.12 eV/Å. Atoms tagged 0 stayed where the potentials put them, and those tagged 2 moved as one body. The undoped stacks' and crystalline oxides' values were calculated beforehand in our DFT code, with the same PAW files. A threshold shift is the vacuum step of a blank, which is the same stack with a layer of HfO₂, less this stack's. The learned potential is poor for open 4f shells, so it melted Y in place of Dy, and only the DFT relaxation tells the two apart. There Dy is trivalent, with its 4f electrons held in the core, so their levels are left out of the gap.", "check_against_measurements": "This method missed its check: for six elements, differences between mean shifts were 0.32 V off, where 0.25 was allowed and predicting no change gives 0.44. That supports a large change's direction, and not its size. The other quantities are unchecked. Measured with Dy alone, in other stacks: about −0.25 V from a 1 nm cap, of which an unknown share reached the interface (Van Elshocht et al., Journal of Vacuum Science and Technology B 27, 209, 2009).", "limits": "There is no silicon channel, gate metal or fixed charge, and the layer was put at the interface by hand. The potentials have no explicit long-range electrostatics. PET-MAD's energies favour large dipoles more than r²SCAN's do, so it probably exaggerates differences between layers. The slab's free faces can set its gap. The melt's height is fixed by an assumed volume for each oxide, which the added thickness mostly repeats.", "note": "This is one small glass. Its step scatters from glass to glass by 0.6 to 1.2 V, depending on the layer, so only the mean of many is a prediction. A state's shares are as our DFT code divides it among the atoms, and another division would give other shares.", "caution": "Some of these results are doubtful; see the notes after them.", "zero_of_the_shifts": "The blank only adds HfO₂ to HfO₂, which should shift nothing, yet its vacuum step lies 0.26 ± 0.05 V from that of the stack with no layer, for an unknown cause. So the zero of these shifts is unsure by about that much, and those from the blank were mostly more negative than the measured ones.", "threshold_shift_of_all_cells_V": {"mean": -0.62, "standard_error": 0.06, "cells": 127, "mean_from_the_stack_with_no_layer": -0.359}, "r2SCAN": {"vacuum_step_hafnia_less_silica_eV": -0.174, "slab_gap_eV": 4.246, "highest_filled_state_shares": {"Si": 0.0, "O": 0.95, "Hf": 0.05, "La": 0.0, "Dy": 0.0}, "lowest_empty_state_shares": {"Si": 0.14, "O": 0.62, "Hf": 0.06, "La": 0.19, "Dy": 0.0}, "threshold_shift_V": -1.847, "largest_force_left_eV_per_angstrom": 0.074, "dopants": {"Dy": {"effective_coordination_number": 6.6, "oxygen_bond_angstrom": 2.31, "share_of_its_oxygens_on_Si": 0.0, "share_of_its_oxygens_on_Hf": 1.0}, "La": {"effective_coordination_number": 5.02, "oxygen_bond_angstrom": 2.405, "share_of_its_oxygens_on_Si": 0.38, "share_of_its_oxygens_on_Hf": 0.73}}, "Si_O_Si_bridges": 42, "oxygens_on_one_Si": 12, "O_O_bonds": 0}, "structure_from_the_learned_potentials": {"cell_angstrom": [10.5, 10.5, 29.0], "elements": "Si O O Si O O Si O O O O O O O O O O O Si Si O Si O O O O Si Si O O Si O O Si Si O Si O Si Si O O O O Si Si O O O O O O O Si Si O O O Si Si Si O O Si O O O Si O O O Si O Hf Hf O Hf O O O Hf O O Hf O O O O O O Hf Hf Hf O O O O Hf O Hf Hf O O Hf Hf O O Hf O Hf Hf O Hf O Hf O Hf O O O O O Hf O O Hf O O O Hf O O O O O O O O O O O Hf O Hf O O O La O O La O O Dy O La O La O O Dy La La O", "tags": "11011001011100100110111101100100010001010000011110010010001101101000101011122212211221222112121122221112122112222112111122112212112121122122111211111111111111111111", "positions_angstrom": [[3.91, 0.178, 11.145], [3.36, 6.699, 9.565], [6.627, 9.704, 5.161], [9.813, 1.5, 13.221], [9.798, 4.739, 9.17], [6.718, 4.893, 7.355], [4.509, 2.993, 8.068], [5.862, 2.968, 8.967], [7.6, 8.615, 7.453], [0.655, 1.032, 12.41], [7.227, 4.424, 12.848], [9.153, 9.35, 9.598], [5.556, 5.339, 5.018], [1.045, 4.351, 5.678], [4.045, 9.922, 9.695], [8.348, 3.036, 8.018], [1.243, 9.675, 5.292], [8.498, 6.942, 9.345], [1.934, 6.602, 10.415], [0.204, 8.68, 6.068], [9.142, 7.078, 16.395], [6.505, 7.507, 14.594], [2.784, 1.359, 11.037], [0.89, 7.769, 9.959], [4.457, 6.346, 7.137], [10.131, 1.248, 14.803], [8.549, 5.74, 15.672], [7.862, 9.688, 6.238], [9.864, 2.401, 5.981], [9.56, 3.117, 13.012], [4.021, 10.445, 8.178], [7.293, 3.114, 5.57], [2.915, 6.08, 5.045], [0.633, 3.881, 9.424], [3.371, 5.82, 8.2], [4.822, 3.277, 6.488], [7.117, 3.914, 8.599], [8.658, 0.545, 12.7], [1.555, 5.878, 5.934], [8.806, 5.579, 10.095], [3.652, 4.265, 8.618], [3.831, 10.454, 5.057], [1.917, 5.953, 7.515], [3.85, 1.557, 8.267], [6.113, 4.17, 6.016], [1.173, 1.225, 10.908], [6.696, 8.688, 10.121], [1.539, 5.04, 10.137], [7.671, 8.642, 14.426], [1.891, 1.73, 5.91], [5.171, 9.845, 7.196], [0.523, 2.627, 10.424], [8.015, 0.734, 6.726], [0.844, 2.901, 6.415], [8.809, 4.56, 12.945], [9.223, 9.119, 5.56], [2.683, 10.059, 7.342], [0.941, 3.118, 8.028], [0.227, 9.124, 9.282], [7.869, 8.441, 9.089], [2.395, 0.167, 5.855], [2.318, 6.766, 11.963], [3.499, 9.603, 12.31], [8.362, 2.306, 6.547], [0.919, 10.461, 9.902], [4.749, 7.971, 5.138], [0.517, 7.113, 5.677], [4.431, 6.442, 5.523], [9.259, 5.514, 11.643], [0.293, 8.938, 7.675], [7.375, 4.735, 9.972], [5.069, 9.499, 5.597], [10.176, 9.186, 17.923], [8.91, 0.242, 18.583], [5.879, 2.137, 19.88], [3.666, 9.15, 22.163], [4.783, 7.401, 22.452], [6.148, 0.398, 23.924], [7.892, 8.792, 19.095], [3.664, 5.655, 22.163], [4.781, 0.4, 22.449], [0.96, 8.711, 14.074], [10.408, 5.612, 18.316], [7.446, 9.144, 23.552], [3.666, 2.152, 22.161], [8.74, 4.407, 16.586], [8.916, 5.647, 22.164], [6.192, 2.144, 21.966], [8.591, 0.394, 23.974], [5.232, 0.904, 11.679], [2.599, 8.135, 13.36], [2.198, 9.148, 23.556], [1.198, 5.654, 19.863], [3.342, 3.902, 23.976], [4.315, 4.258, 13.09], [4.901, 3.914, 20.391], [8.59, 3.893, 23.973], [4.78, 3.903, 22.449], [8.595, 7.396, 23.98], [7.443, 2.144, 23.55], [6.09, 9.309, 19.783], [7.278, 0.707, 19.569], [2.166, 2.168, 17.372], [2.195, 2.151, 23.551], [6.023, 5.516, 19.754], [0.899, 3.901, 23.925], [8.917, 9.144, 22.163], [6.089, 10.126, 16.006], [7.926, 0.016, 16.76], [10.035, 7.396, 22.455], [10.031, 3.896, 22.45], [0.946, 9.139, 21.972], [7.446, 5.645, 23.552], [10.193, 0.327, 20.205], [9.234, 7.388, 18.49], [3.347, 7.403, 23.982], [3.4, 0.493, 17.765], [7.212, 3.616, 19.424], [5.163, 9.647, 17.993], [2.415, 0.494, 19.549], [6.194, 9.142, 21.968], [6.154, 7.396, 23.926], [3.224, 4.819, 14.741], [2.415, 9.274, 17.493], [6.149, 3.899, 23.924], [2.195, 5.651, 23.555], [4.239, 0.528, 15.882], [0.942, 2.144, 21.968], [4.38, 3.576, 15.777], [8.954, 4.122, 18.662], [6.193, 5.646, 21.967], [2.36, 7.141, 19.321], [0.943, 5.645, 21.97], [10.28, 7.374, 20.252], [4.725, 2.122, 18.253], [3.341, 0.402, 23.974], [8.915, 2.143, 22.16], [2.294, 4.064, 19.345], [0.904, 7.395, 23.931], [0.9, 0.4, 23.925], [4.935, 0.369, 20.415], [3.618, 3.814, 17.73], [5.321, 7.428, 20.177], [10.031, 0.395, 22.45], [5.838, 7.347, 13.124], [7.015, 6.103, 15.245], [5.513, 8.207, 15.691], [3.615, 7.377, 17.26], [4.854, 5.417, 18.145], [7.822, 5.986, 18.924], [9.741, 9.355, 15.369], [6.204, 0.519, 14.252], [9.346, 5.374, 14.275], [1.077, 2.157, 19.682], [9.713, 2.21, 18.179], [4.446, 1.904, 13.957], [10.177, 3.971, 20.309], [0.439, 3.126, 15.951], [1.869, 3.511, 14.326], [2.442, 5.105, 16.66], [1.327, 9.14, 19.636], [6.895, 9.793, 12.247], [5.545, 5.456, 11.813], [3.287, 6.894, 14.736]]}, "structure_after_r2SCAN": {"cell_angstrom": [10.5, 10.5, 29.0], "elements": "Si O O Si O O Si O O O O O O O O O O O Si Si O Si O O O O Si Si O O Si O O Si Si O Si O Si Si O O O O Si Si O O O O O O O Si Si O O O Si Si Si O O Si O O O Si O O O Si O Hf Hf O Hf O O O Hf O O Hf O O O O O O Hf Hf Hf O O O O Hf O Hf Hf O O Hf Hf O O Hf O Hf Hf O Hf O Hf O Hf O O O O O Hf O O Hf O O O Hf O O O O O O O O O O O Hf O Hf O O O La O O La O O Dy O La O La O O Dy La La O", "tags": "11011001011100100110111101100100010001010000011110010010001101101000101011122212211221222112121122221112122112222112111122112212112121122122111211111111111111111111", "positions_angstrom": [[3.783, 0.266, 11.092], [3.342, 6.692, 9.568], [6.627, 9.704, 5.161], [9.736, 1.489, 13.263], [9.775, 4.828, 9.103], [6.718, 4.893, 7.355], [4.509, 2.993, 8.068], [5.87, 2.953, 8.942], [7.6, 8.615, 7.453], [0.542, 1.095, 12.36], [7.024, 4.468, 12.663], [9.125, 9.382, 9.574], [5.556, 5.339, 5.018], [1.045, 4.351, 5.678], [3.952, 9.923, 9.692], [8.348, 3.036, 8.018], [1.243, 9.675, 5.292], [8.437, 6.985, 9.4], [1.896, 6.616, 10.404], [0.204, 8.68, 6.068], [8.693, 7.114, 16.22], [6.182, 7.557, 14.385], [2.675, 1.469, 10.952], [0.861, 7.785, 9.937], [4.457, 6.346, 7.137], [10.127, 1.34, 14.828], [8.117, 5.759, 15.52], [7.862, 9.688, 6.238], [9.864, 2.401, 5.981], [9.245, 3.022, 12.938], [4.021, 10.445, 8.178], [7.293, 3.114, 5.57], [2.915, 6.08, 5.045], [0.572, 3.919, 9.397], [3.371, 5.82, 8.2], [4.822, 3.277, 6.488], [7.117, 3.914, 8.599], [8.668, 0.332, 12.966], [1.555, 5.878, 5.934], [8.764, 5.598, 10.084], [3.652, 4.265, 8.618], [3.831, 10.454, 5.057], [1.917, 5.953, 7.515], [3.85, 1.557, 8.267], [6.113, 4.17, 6.016], [1.066, 1.286, 10.865], [6.63, 8.791, 10.064], [1.506, 5.051, 10.122], [7.461, 8.514, 14.09], [1.891, 1.73, 5.91], [5.171, 9.845, 7.196], [0.368, 2.665, 10.379], [8.015, 0.734, 6.726], [0.844, 2.901, 6.415], [8.6, 4.513, 12.858], [9.223, 9.119, 5.56], [2.683, 10.059, 7.342], [0.941, 3.118, 8.028], [0.196, 9.144, 9.277], [7.832, 8.478, 9.095], [2.395, 0.167, 5.855], [2.277, 6.818, 11.942], [3.314, 9.78, 12.3], [8.362, 2.306, 6.547], [0.874, 10.492, 9.879], [4.749, 7.971, 5.138], [0.517, 7.113, 5.677], [4.431, 6.442, 5.523], [9.226, 5.443, 11.617], [0.293, 8.938, 7.675], [7.35, 4.755, 9.941], [5.069, 9.499, 5.597], [9.734, 9.25, 17.754], [8.469, 0.318, 18.398], [5.424, 2.21, 19.704], [3.168, 9.231, 21.972], [4.286, 7.483, 22.261], [5.651, 0.48, 23.734], [7.436, 8.873, 18.904], [3.167, 5.737, 21.973], [4.284, 0.482, 22.259], [0.731, 8.761, 13.88], [9.944, 5.655, 18.118], [6.949, 9.226, 23.362], [3.168, 2.234, 21.971], [8.215, 4.443, 16.458], [8.419, 5.729, 21.973], [5.695, 2.226, 21.775], [8.093, 0.476, 23.784], [5.119, 1.0, 11.557], [2.436, 8.248, 13.314], [1.701, 9.23, 23.366], [0.712, 5.729, 19.682], [2.844, 3.984, 23.785], [4.02, 4.313, 12.999], [4.403, 3.982, 20.182], [8.093, 3.974, 23.783], [4.283, 3.985, 22.259], [8.098, 7.478, 23.79], [6.946, 2.225, 23.36], [5.649, 9.388, 19.626], [6.815, 0.783, 19.361], [1.734, 2.255, 17.263], [1.698, 2.232, 23.361], [5.569, 5.587, 19.586], [0.402, 3.982, 23.735], [8.42, 9.226, 21.972], [5.664, 10.223, 15.945], [7.548, 0.081, 16.555], [9.537, 7.478, 22.264], [9.533, 3.977, 22.26], [0.449, 9.221, 21.782], [6.948, 5.727, 23.362], [9.723, 0.403, 20.024], [8.762, 7.458, 18.3], [2.85, 7.484, 23.792], [2.93, 0.576, 17.625], [6.75, 3.708, 19.325], [4.696, 9.686, 17.835], [1.952, 0.568, 19.398], [5.697, 9.224, 21.778], [5.656, 7.478, 23.735], [2.856, 4.928, 14.596], [1.967, 9.36, 17.332], [5.652, 3.981, 23.733], [1.698, 5.733, 23.365], [3.817, 0.592, 15.724], [0.445, 2.226, 21.777], [3.912, 3.587, 15.63], [8.47, 4.184, 18.514], [5.696, 5.728, 21.777], [1.882, 7.215, 19.149], [0.446, 5.726, 21.779], [9.799, 7.442, 20.06], [4.317, 2.178, 18.048], [2.844, 0.484, 23.784], [8.418, 2.225, 21.969], [1.817, 4.145, 19.181], [0.407, 7.477, 23.74], [0.402, 0.482, 23.735], [4.465, 0.448, 20.218], [3.19, 3.879, 17.61], [4.854, 7.508, 19.965], [9.534, 0.476, 22.26], [5.388, 7.431, 12.97], [6.611, 6.106, 14.998], [5.281, 8.308, 15.527], [3.249, 7.484, 17.188], [4.434, 5.489, 17.957], [7.357, 6.064, 18.754], [9.418, 9.418, 15.158], [5.895, 0.541, 14.164], [9.046, 5.312, 14.225], [0.603, 2.237, 19.508], [9.263, 2.295, 18.03], [4.132, 1.955, 13.841], [9.704, 4.058, 20.139], [0.092, 3.403, 15.878], [1.388, 3.811, 14.11], [2.007, 5.129, 16.503], [0.842, 9.213, 19.452], [6.756, 9.899, 12.188], [5.278, 5.482, 11.712], [2.981, 7.004, 14.739]]}, "notes_on_the_results": {"known_limit": "Where our DFT code holds a lanthanide's 4f shell in the core, it uses pslibrary's PAW files with an added f projector. That projector was set by agreement with VASP, so a repeat in VASP isn't wholly independent. "}, "run_times": ["melt and quench of 2 cells with the learned potential PET-MAD, 64 runs (164 atoms): 2,838 to 6,521 s each on 4 vCPUs (AMD EPYC, Intel Xeon).", "r²SCAN relaxation in our DFT code, 127 runs (164 atoms): 148 to 838 s each on 16 vCPUs (AMD EPYC, Intel Xeon).", "HSE06 single point in our DFT code, 4 runs (164 atoms): 502 to 893 s each on 16 vCPUs (AMD EPYC, Intel Xeon)."]}